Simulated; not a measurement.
{"formula": "Ba3SnCl8", "space_group": "I4/mmm", "property": "band gap", "method": {"name": "HSE06, without phonons or spin–orbit coupling, but for the values that name the coupling", "program": "dft"}, "notes": ["The change that spin–orbit coupling makes to the gap is from HSE06 made self-consistent with it.", "Coordinates of k are in the reciprocal axes of the conventional cell."], "values": {"band_gap_eV": 4.76, "gap_type": "indirect", "valence_top_at": "zone-boundary point k = (0.5, 0.5, 0.5)", "conduction_bottom_at": "zone-boundary point k = (0.5, 0, 0.5)", "least_direct_gap_eV": 5.04, "least_direct_gap_at": "zone-boundary point k = (0.5, 0, 0.5)", "band_gap_with_spin_orbit_eV": 4.64, "least_direct_gap_with_spin_orbit_eV": 4.92}, "structure": {"cell": {"a": 7.185, "c": 14.352}, "sites": [["Ba", "2a", 0, 0, 0], ["Ba", "4d", 0, 0.5, 0.25], ["Sn", "2b", 0, 0, 0.5], ["Cl", "16m", 0.2426, 0.2426, 0.3784]], "relaxed_in": "r²SCAN+rVV10", "starting_structure": "a calculated one, made by putting other elements into a structure from the Materials Project or the Crystallography Open Database and relaxing it with the learned potential PET-OMat"}, "ground_state": {"method": "r²SCAN+rVV10", "program": "dft", "energy_above_hull_meV_per_atom": 38, "band_gap_eV": 4.09, "band_gap_with_spin_orbit_eV": 3.98, "magnetic_order": "none"}, "notes_on_the_results": {"on_the_method": {"known_error": "In our tests on ten ionic halides to which it gave 4 to 6 eV, HSE06 was 1.1 to 2.6 eV narrower than the measured band gap."}}, "run_times": {"this_property": ["HSE06 single point with band energies, 2 runs (12 atoms, 16 k-points, bands at 3 k-points): 13 to 15 s each on 16 vCPUs (Intel Xeon).", "HSE06+SOC single point with band energies (12 atoms, 16 k-points, bands at 3 k-points): 2.5 min on 16 vCPUs (Intel Xeon).", "Together these used 47 vCPU-minutes."]}}